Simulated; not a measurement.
{"formula": "RbPdPuTe3", "space_group": "P2_1/m", "property": "electric field gradients and quadrupole couplings", "method": {"name": "r²SCAN+rVV10", "program": "our DFT code", "known_error": "These runs use our DFT code's usual PAW data, as the ground state did."}, "notes": ["The gradients are for atoms at rest. Vzz is the tensor's principal value of largest size. A coupling is the size of eQVzz/h, for the isotope's tabulated quadrupole moment Q (Stone, IAEA, INDC(NDS)-0833, 2021). A site's number counts its element's sites in the structure's order.", "Spin–orbit coupling is left out, which can move the gradients at and beside Pu and Te. In our tests it moved some heavy elements' by next to nothing, and Bi's in Bi₂Se₃ by over half.", "The gradients are those of the magnetic state, whose order, uneven filling of the orbitals or slight distortion can give a site a gradient or an asymmetry that the structure's symmetry forbids. Where it makes a site's atoms differ, the largest is given. An NQR line leaves out the hyperfine field of that order, which would split it.", "The remaining notes are on the crystal's structure and ground state.", "A partly filled 5f shell has several states in r²SCAN, and a calculation can end in one that is up to 0.1 eV per atom above the lowest, with another gap and another ranking of the magnetic orders. In our tests, r²SCAN's volumes for metals with moments on plutonium ran from 6% too small to 10% too large.", "The ground state's moments on plutonium are the spins alone, without the orbital moments that spin–orbit coupling brings. The real moments on plutonium, and their order, may be quite different, and in many such metals they vanish.", "DFT can miss strong correlation in the 5f bands of plutonium, so the real states at the Fermi level may be quite different.", "r²SCAN+rVV10 can give a metal moments that are too large, or that the real one lacks, and can choose the wrong order."], "caution": "Some of these results are doubtful; see the notes after them.", "structure": {"cell": {"a": 9.765, "b": 4.396, "c": 10.312, "beta": 111.18}, "sites": [["Rb", "2e", 0.2131, 0.25, 0.2494], ["Pd", "2e", 0.088, 0.25, 0.5933], ["Pu", "2e", 0.6874, 0.25, 0.1524], ["Te", "2e", 0.1042, 0.25, 0.8663], ["Te", "2e", 0.5326, 0.25, 0.8306], ["Te", "2e", 0.7971, 0.25, 0.468]], "relaxed_in": "r²SCAN+rVV10", "starting_structure": "a calculated one from the Alexandria database"}, "values": {"sites": {"Rb": {"Vzz_1e21_V_per_m2": -1.57, "asymmetry": 0.38, "Vzz_axis": "at 37° to its shortest bond (to Te)", "isotope": "87Rb", "quadrupole_coupling_size_MHz": 5.07, "highest_NQR_line_MHz": 2.59}, "Pd": {"Vzz_1e21_V_per_m2": -8.84, "asymmetry": 0.89, "isotope": "105Pd", "quadrupole_coupling_size_MHz": 141, "highest_NQR_line_MHz": 38.0}, "Pu": {"Vzz_1e21_V_per_m2": null}, "Te1": {"Vzz_1e21_V_per_m2": 22.0, "asymmetry": 0.21}, "Te2": {"Vzz_1e21_V_per_m2": 5.6, "asymmetry": 0.43}, "Te3": {"Vzz_1e21_V_per_m2": -29.3, "asymmetry": 0.07}}}, "ground_state": {"method": "r²SCAN+rVV10", "program": "our DFT code", "energy_above_hull_meV_per_atom": 103, "magnetic_order": "antiferromagnetic"}, "notes_on_the_results": {"notes": ["In 10²¹ V/m², Vzz comes out as +18.7 (asymmetry 0.90) at Pu. That isn't given as a value, since the f shell may be partly filled, and this calculation can't be relied on for which of its orbitals are filled.", "The gradient at Pd is what is left of large parts that cancel. In our repeats of gradients over 0.3 × 10²¹ V/m² that passed our other checks, our DFT code's and VASP's sizes differed by over a quarter at 3 of 36 sites of Pd.", "At Pd, Te1, Te2 and Te3, a coarser mesh of k-points may change the gradient by up to a quarter, or by 0.04 × 10²¹ V/m² where it is small.", "Where the asymmetry is near 1, Vzz's sign and axis say little.", "The remaining notes are on the crystal's structure and ground state.", "Against the structure on which the magnetic orders were first compared, the lowest one's relaxation strains the crystal by up to 1.7% and shifts atoms by up to 0.07 Å."]}, "run_times": {"this_property": ["Our DFT code, r²SCAN+rVV10 single point with electric field gradients (12 atoms, 480 k-points, spin-polarised): 10 min on 16 vCPUs (Intel Xeon).", "Our DFT code, r²SCAN+rVV10 single point with electric field gradients on a coarser k-mesh as a check (12 atoms, 216 k-points, spin-polarised): 4.2 min on 16 vCPUs (Intel Xeon).", "Together these used 3.8 vCPU-hours."]}}